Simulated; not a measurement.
{"material": "amorphous SiO₂/largely crystalline HfO₂ with an oxide layer of 50% Dy and 50% Nb", "family": "dipole layers between amorphous silica and largely crystalline hafnia", "design": {"dopant": "Dy", "codopant": "Nb", "share": 50}, "added_cations_1e14_per_cm2": {"Dy": 3.63, "Nb": 3.63}, "method": "Learned potentials made this structure. NEP89 quenched the two films, and PET-MAD relaxed them, and then, with every mass set to 25 u, melted the middle of the stack at 5000 K, held it at 3200 K for 4.5 ps, cooled it to 1400 K in 9 ps and then to 100 K, and relaxed it. r²SCAN in our DFT code at 500 eV (PAW, Γ point, dipole correction) then relaxed it for up to 12 steps, towards 0.12 eV/Å. Atoms tagged 0 stayed where the potentials put them, and those tagged 2 moved as one body. The undoped stacks' and crystalline oxides' values were calculated beforehand in our DFT code, with the same PAW files. A threshold shift is the vacuum step of a blank, which is the same stack with a layer of HfO₂, less this stack's. The learned potential is poor for open 4f shells, so it melted Y in place of Dy, and only the DFT relaxation tells the two apart. There Dy is trivalent, with its 4f electrons held in the core, so their levels are left out of the gap.", "check_against_measurements": "This method missed its check: for six elements, differences between mean shifts were 0.32 V off, where 0.25 was allowed and predicting no change gives 0.44. That supports a large change's direction, and not its size. The other quantities are unchecked. Measured with Dy alone, in other stacks: about −0.25 V from a 1 nm cap, of which an unknown share reached the interface (Van Elshocht et al., Journal of Vacuum Science and Technology B 27, 209, 2009). No measured shift was compared for Nb.", "limits": "There is no silicon channel, gate metal or fixed charge, and the layer was put at the interface by hand. The potentials have no explicit long-range electrostatics. PET-MAD's energies favour large dipoles more than r²SCAN's do, so it probably exaggerates differences between layers. The slab's free faces can set its gap. The melt's height is fixed by an assumed volume for each oxide, which the added thickness mostly repeats.", "note": "This is one small glass. Its step scatters from glass to glass by 0.6 to 1.2 V, depending on the layer, so only the mean of many is a prediction. A state's shares are as our DFT code divides it among the atoms, and another division would give other shares.", "caution": "Some of these results are doubtful; see the notes after them.", "zero_of_the_shifts": "The blank only adds HfO₂ to HfO₂, which should shift nothing, yet its vacuum step lies 0.26 ± 0.05 V from that of the stack with no layer, for an unknown cause. So the zero of these shifts is unsure by about that much, and those from the blank were mostly more negative than the measured ones.", "threshold_shift_of_all_cells_V": {"mean": -0.308, "standard_error": 0.074, "cells": 126, "mean_from_the_stack_with_no_layer": -0.041}, "r2SCAN": {"vacuum_step_hafnia_less_silica_eV": -0.68, "slab_gap_eV": 2.788, "highest_filled_state_shares": {"Si": 0.0, "O": 0.95, "Hf": 0.05, "Nb": 0.0, "Dy": 0.0}, "lowest_empty_state_shares": {"Si": 0.02, "O": 0.32, "Hf": 0.0, "Nb": 0.64, "Dy": 0.01}, "threshold_shift_V": -0.724, "largest_force_left_eV_per_angstrom": 0.101, "dopants": {"Dy": {"effective_coordination_number": 5.54, "oxygen_bond_angstrom": 2.257, "share_of_its_oxygens_on_Si": 0.4, "share_of_its_oxygens_on_Hf": 0.45}, "Nb": {"effective_coordination_number": 4.41, "oxygen_bond_angstrom": 1.897, "share_of_its_oxygens_on_Si": 0.29, "share_of_its_oxygens_on_Hf": 0.35}}, "Si_O_Si_bridges": 43, "oxygens_on_one_Si": 10, "O_O_bonds": 0}, "structure_from_the_learned_potentials": {"cell_angstrom": [10.5, 10.5, 29.0], "elements": "Si O Si O O Si Si O Si O O O O Si O Si O O O O Si O Si O O Si Si Si O O O O Si O O Si O O O Si O O O Si O Si O O O O O O O Si Si O O O O O O O Si Si Si O Si O O Si O O O Hf O O O Hf Hf O Hf O O O O O O O O O O Hf O O O Hf O O O Hf O O O O O Hf O O O Hf O Hf O Hf Hf O Hf O O O O O Hf Hf O Hf Hf O O O Hf O Hf Hf O O Hf O O O Hf O Hf Hf O Nb O O Dy O O O O Dy O O Dy O Nb O Dy Nb O O O Nb O O", "tags": "000011000110111111111010000111101010110101001101010011001110000000001100122111212212122122211111112122112221221221221211122211112212211221222111111111111111111111111111", "positions_angstrom": [[4.75, 7.036, 8.416], [2.42, 5.132, 5.67], [0.911, 1.338, 5.935], [9.968, 1.146, 5.166], [3.16, 1.691, 11.086], [7.302, 5.666, 9.139], [4.015, 5.354, 6.048], [6.361, 6.863, 8.626], [9.177, 10.267, 5.599], [10.04, 8.077, 9.284], [7.104, 1.096, 9.459], [8.077, 5.046, 7.769], [9.551, 7.896, 20.002], [4.218, 0.493, 10.862], [6.376, 4.837, 10.215], [8.983, 7.882, 10.421], [0.628, 4.131, 10.099], [8.335, 6.377, 10.239], [4.642, 0.711, 9.302], [2.066, 8.779, 9.236], [1.83, 4.694, 9.169], [4.184, 5.686, 7.657], [2.914, 8.23, 10.534], [8.884, 2.545, 7.881], [4.571, 6.675, 5.26], [6.017, 2.934, 6.023], [1.333, 4.062, 6.264], [8.171, 0.265, 10.32], [7.453, 6.871, 13.457], [5.225, 5.401, 12.976], [7.979, 0.763, 11.881], [9.097, 10.41, 7.239], [6.696, 0.376, 12.935], [2.568, 8.235, 5.279], [3.572, 9.569, 11.144], [8.727, 3.839, 6.908], [0.016, 2.114, 11.768], [7.548, 4.367, 12.438], [7.56, 3.459, 5.818], [5.027, 5.265, 14.626], [10.188, 4.301, 6.27], [5.428, 0.514, 11.959], [1.618, 2.688, 5.429], [0.97, 7.788, 8.632], [1.486, 6.251, 8.842], [0.673, 3.543, 11.617], [4.386, 8.223, 7.356], [10.092, 4.476, 12.434], [6.209, 0.022, 7.275], [9.596, 0.656, 9.659], [0.701, 8.116, 7.097], [10.209, 9.089, 5.079], [3.212, 4.249, 9.928], [3.405, 3.286, 11.238], [6.171, 10.5, 5.645], [0.667, 1.459, 7.535], [7.98, 9.147, 10.392], [4.972, 3.323, 11.676], [4.108, 7.301, 9.869], [5.818, 1.536, 5.184], [7.659, 10.104, 5.069], [1.819, 3.884, 7.785], [4.148, 8.184, 5.733], [5.887, 1.155, 8.384], [1.2, 8.951, 5.793], [4.926, 4.071, 5.63], [9.696, 1.158, 8.125], [5.078, 9.391, 5.144], [7.093, 9.429, 13.493], [6.026, 4.551, 11.823], [1.77, 10.483, 5.805], [5.759, 2.565, 7.594], [2.184, 3.747, 12.219], [4.36, 2.549, 23.507], [0.359, 9.553, 21.918], [3.759, 7.615, 16.892], [6.95, 4.594, 20.171], [5.69, 9.624, 19.815], [7.026, 7.799, 22.404], [9.611, 0.663, 19.686], [4.362, 6.048, 23.506], [3.216, 0.8, 23.928], [8.178, 1.438, 16.617], [5.658, 7.797, 23.876], [9.296, 2.969, 18.728], [0.362, 6.051, 21.918], [5.61, 9.552, 21.92], [7.165, 9.688, 18.345], [0.407, 4.299, 23.873], [8.136, 2.549, 22.115], [8.138, 6.049, 22.113], [2.892, 7.521, 18.644], [6.897, 7.829, 20.199], [1.142, 7.741, 15.826], [10.05, 2.264, 14.676], [5.598, 6.15, 19.796], [9.315, 5.945, 18.4], [1.593, 0.698, 20.254], [8.466, 4.299, 23.926], [0.263, 6.152, 19.835], [5.607, 2.55, 21.92], [3.218, 7.8, 23.928], [3.218, 8.27, 13.923], [4.421, 7.94, 19.842], [0.356, 2.548, 21.916], [9.611, 2.548, 23.503], [3.215, 4.3, 23.931], [0.085, 9.707, 14.427], [5.657, 4.298, 23.876], [9.614, 9.548, 23.506], [8.734, 4.211, 16.415], [9.611, 6.048, 23.503], [0.41, 0.8, 23.875], [7.794, 4.451, 18.295], [1.774, 4.299, 22.402], [2.888, 9.55, 22.116], [6.174, 2.308, 16.021], [5.61, 6.049, 21.919], [6.782, 0.803, 20.282], [1.572, 7.722, 20.272], [2.27, 2.614, 18.572], [8.468, 0.801, 23.931], [4.362, 9.549, 23.505], [7.024, 0.799, 22.405], [9.802, 9.074, 17.813], [0.334, 9.531, 19.698], [8.185, 7.893, 18.458], [3.961, 5.58, 18.821], [2.885, 2.55, 22.118], [2.889, 6.048, 22.116], [2.906, 0.884, 17.781], [5.658, 0.801, 23.878], [1.774, 0.798, 22.401], [0.567, 9.619, 16.281], [9.973, 6.327, 14.172], [8.136, 9.55, 22.122], [1.776, 7.799, 22.402], [4.359, 0.052, 18.735], [8.467, 7.796, 23.93], [0.409, 7.8, 23.874], [7.024, 4.299, 22.402], [1.036, 4.311, 20.269], [7.95, 1.148, 18.674], [0.565, 2.39, 19.746], [1.869, 9.394, 18.267], [8.903, 6.005, 12.732], [8.132, 7.766, 16.2], [9.636, 7.619, 11.899], [10.409, 5.959, 16.392], [5.532, 6.773, 15.134], [6.634, 2.819, 17.96], [6.027, 4.082, 15.221], [4.264, 2.063, 16.64], [1.018, 8.001, 13.505], [2.652, 10.282, 15.976], [6.774, 6.252, 18.12], [8.846, 2.532, 12.981], [1.961, 7.524, 11.576], [3.782, 8.816, 15.516], [3.604, 4.987, 15.285], [2.974, 4.295, 17.261], [6.884, 8.078, 14.899], [5.587, 9.41, 15.559], [6.794, 1.542, 14.061], [1.446, 6.131, 18.149], [9.947, 2.616, 16.415], [0.577, 1.16, 17.165], [0.856, 3.97, 16.524]]}, "structure_after_r2SCAN": {"cell_angstrom": [10.5, 10.5, 29.0], "elements": "Si O Si O O Si Si O Si O O O O Si O Si O O O O Si O Si O O Si Si Si O O O O Si O O Si O O O Si O O O Si O Si O O O O O O O Si Si O O O O O O O Si Si Si O Si O O Si O O O Hf O O O Hf Hf O Hf O O O O O O O O O O Hf O O O Hf O O O Hf O O O O O Hf O O O Hf O Hf O Hf Hf O Hf O O O O O Hf Hf O Hf Hf O O O Hf O Hf Hf O O Hf O O O Hf O Hf Hf O Nb O O Dy O O O O Dy O O Dy O Nb O Dy Nb O O O Nb O O", "tags": "000011000110111111111010000111101010110101001101010011001110000000001100122111212212122122211111112122112221221221221211122211112212211221222111111111111111111111111111", "positions_angstrom": [[4.75, 7.036, 8.416], [2.42, 5.132, 5.67], [0.911, 1.338, 5.935], [9.968, 1.146, 5.166], [3.194, 1.759, 11.095], [7.315, 5.675, 9.129], [4.015, 5.354, 6.048], [6.361, 6.863, 8.626], [9.177, 10.267, 5.599], [10.031, 8.101, 9.248], [7.112, 1.155, 9.439], [8.077, 5.046, 7.769], [9.648, 8.47, 19.852], [4.224, 0.548, 10.85], [6.408, 4.824, 10.186], [8.941, 7.958, 10.361], [0.652, 4.15, 10.097], [8.324, 6.439, 10.225], [4.638, 0.735, 9.288], [2.069, 8.794, 9.207], [1.847, 4.704, 9.165], [4.184, 5.686, 7.657], [2.918, 8.273, 10.515], [8.884, 2.545, 7.881], [4.571, 6.675, 5.26], [6.017, 2.934, 6.023], [1.333, 4.062, 6.264], [8.172, 0.322, 10.296], [7.609, 6.936, 13.576], [5.281, 5.652, 12.845], [8.004, 0.847, 11.838], [9.097, 10.41, 7.239], [6.728, 0.473, 12.878], [2.568, 8.235, 5.279], [3.594, 9.616, 11.092], [8.727, 3.839, 6.908], [0.021, 2.184, 11.779], [7.583, 4.46, 12.427], [7.56, 3.459, 5.818], [5.076, 5.514, 14.497], [10.188, 4.301, 6.27], [5.438, 0.595, 11.936], [1.618, 2.688, 5.429], [0.97, 7.788, 8.632], [1.49, 6.258, 8.833], [0.692, 3.607, 11.631], [4.386, 8.223, 7.356], [10.108, 4.575, 12.401], [6.209, 0.022, 7.275], [9.613, 0.677, 9.662], [0.701, 8.116, 7.097], [10.209, 9.089, 5.079], [3.235, 4.286, 9.927], [3.432, 3.354, 11.262], [6.171, 10.5, 5.645], [0.667, 1.459, 7.535], [7.926, 9.211, 10.299], [4.978, 3.439, 11.757], [4.099, 7.312, 9.862], [5.818, 1.536, 5.184], [7.659, 10.104, 5.069], [1.819, 3.884, 7.785], [4.148, 8.184, 5.733], [5.887, 1.155, 8.384], [1.2, 8.951, 5.793], [4.926, 4.071, 5.63], [9.696, 1.158, 8.125], [5.078, 9.391, 5.144], [7.115, 9.486, 13.348], [6.071, 4.647, 11.813], [1.77, 10.483, 5.805], [5.759, 2.565, 7.594], [2.202, 3.806, 12.227], [4.469, 3.126, 23.348], [0.468, 10.13, 21.76], [3.687, 8.034, 16.678], [7.023, 5.136, 20.023], [5.786, 10.192, 19.666], [7.134, 8.376, 22.246], [9.72, 1.242, 19.582], [4.471, 6.625, 23.347], [3.325, 1.377, 23.77], [8.323, 1.927, 16.463], [5.768, 8.374, 23.718], [9.382, 3.518, 18.572], [0.47, 6.628, 21.76], [5.719, 10.129, 21.762], [7.224, 10.226, 18.171], [0.516, 4.876, 23.715], [8.244, 3.126, 21.957], [8.247, 6.626, 21.955], [2.979, 8.125, 18.522], [6.998, 8.384, 20.049], [1.109, 8.326, 15.651], [10.215, 2.821, 14.599], [5.676, 6.711, 19.66], [9.356, 6.466, 18.323], [1.705, 1.27, 20.074], [8.575, 4.876, 23.768], [0.348, 6.716, 19.691], [5.716, 3.127, 21.761], [3.327, 8.377, 23.769], [3.162, 8.746, 13.766], [4.538, 8.506, 19.678], [0.465, 3.125, 21.757], [9.72, 3.125, 23.345], [3.324, 4.877, 23.773], [0.003, 10.24, 14.261], [5.766, 4.875, 23.717], [9.723, 10.125, 23.348], [8.77, 4.764, 16.275], [9.72, 6.625, 23.345], [0.518, 1.377, 23.717], [7.833, 4.964, 18.155], [1.884, 4.876, 22.244], [2.997, 10.127, 21.958], [6.275, 2.619, 15.898], [5.719, 6.626, 21.76], [6.898, 1.36, 20.116], [1.666, 8.294, 20.125], [2.413, 3.182, 18.39], [8.577, 1.378, 23.772], [4.471, 10.126, 23.347], [7.134, 1.376, 22.247], [9.834, 9.681, 17.671], [0.423, 10.105, 19.548], [8.265, 8.429, 18.34], [3.995, 6.175, 18.748], [2.994, 3.127, 21.959], [2.998, 6.625, 21.958], [2.978, 1.403, 17.636], [5.767, 1.378, 23.719], [1.883, 1.376, 22.243], [0.558, 10.213, 16.1], [10.198, 6.584, 14.036], [8.246, 10.127, 21.964], [1.885, 8.376, 22.244], [4.382, 0.542, 18.65], [8.576, 8.374, 23.772], [0.518, 8.378, 23.716], [7.133, 4.876, 22.244], [1.15, 4.88, 20.081], [8.075, 1.659, 18.532], [0.682, 2.956, 19.57], [1.925, 9.933, 18.101], [9.011, 6.147, 12.713], [8.27, 8.117, 16.107], [9.589, 7.812, 11.848], [10.385, 6.556, 16.287], [5.572, 6.994, 15.064], [6.734, 3.281, 17.809], [6.104, 4.334, 15.015], [4.43, 2.283, 16.462], [0.947, 8.45, 13.387], [2.649, 10.786, 15.807], [6.82, 6.779, 17.975], [8.863, 2.627, 12.998], [1.933, 7.634, 11.569], [3.738, 9.292, 15.35], [3.664, 5.256, 15.176], [2.928, 4.978, 17.21], [6.912, 8.28, 14.856], [5.613, 9.666, 15.403], [6.86, 1.635, 14.0], [1.498, 6.745, 17.99], [10.028, 3.212, 16.323], [0.665, 1.738, 17.084], [0.872, 4.587, 16.471]]}, "notes_on_the_results": {"known_limit": "Where our DFT code holds a lanthanide's 4f shell in the core, it uses pslibrary's PAW files with an added f projector. That projector was set by agreement with VASP, so a repeat in VASP isn't wholly independent. "}, "run_times": ["melt and quench of 2 cells with the learned potential PET-MAD, 64 runs (168 atoms): 1,987 to 5,715 s each on 4 vCPUs (AMD EPYC, Intel Xeon).", "r²SCAN relaxation in our DFT code, 127 runs (168 atoms): 121 to 622 s each on 16 vCPUs (AMD EPYC, Intel Xeon).", "HSE06 single point in our DFT code, 4 runs (168 atoms): 424 to 1,151 s each on 16 vCPUs (AMD EPYC, Intel Xeon)."]}